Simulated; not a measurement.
{"material": "amorphous Fe₇₄B₁₅Hf₁₁", "nominal_atomic_percent": {"B": 15.0, "Fe": 74.0, "Hf": 11.0}, "how_its_cells_were_made": "The learned potential PET-OMat-S 1.0 cooled 4 melts of about 100 atoms (starting temperature 3200 to 3800 K) at 89 to 100 K/ps, with its pressure corrected to DFT's, to 45% of their starting temperature, and then to 300 K in a few ps. VASP, in r²SCAN at one k-point, with collinear spin from a ferromagnetic start, then relaxed each glass's atoms and volume at 0 K. So fast a quench leaves more disorder than a real glass has, and the composition may really crystallise or unmix.", "cell": "Number 1 of 4. One cell's values scatter about the glass's.", "atoms_in_the_cell": {"B": 14, "Fe": 72, "Hf": 11}, "structure": {"method": "A learned potential's quench, relaxed in r²SCAN by VASP.", "cubic_cell_side_angstrom": 10.517, "positions_angstrom": {"B": [[9.65, 8.58, 7.95], [5.61, 4.75, 0.02], [6.19, 7.26, 7.86], [5.0, 1.91, 9.14], [7.52, 5.52, 2.14], [6.48, 9.37, 0.93], [1.25, 10.27, 5.36], [4.41, 6.82, 3.54], [9.49, 2.28, 7.6], [4.08, 8.49, 4.19], [1.09, 6.48, 9.31], [3.75, 4.27, 6.82], [6.36, 1.66, 5.18], [8.3, 6.56, 3.39]], "Fe": [[4.49, 3.95, 3.01], [3.01, 2.48, 7.48], [3.58, 4.62, 0.58], [4.57, 6.46, 9.61], [4.93, 0.04, 1.74], [2.41, 4.95, 8.67], [3.6, 1.67, 3.27], [1.1, 8.95, 1.09], [4.49, 6.18, 7.22], [6.59, 3.66, 4.55], [2.69, 9.94, 3.65], [9.46, 8.25, 2.63], [0.89, 8.37, 6.48], [2.74, 5.49, 2.67], [9.62, 10.25, 4.91], [2.3, 3.09, 2.03], [8.33, 7.09, 8.6], [7.59, 1.35, 8.5], [4.53, 2.65, 5.25], [8.78, 3.68, 1.11], [4.36, 8.66, 0.31], [7.14, 10.3, 4.93], [1.03, 1.32, 3.62], [0.61, 4.07, 7.11], [5.52, 8.08, 5.73], [3.19, 8.99, 6.0], [0.28, 2.08, 1.24], [0.17, 3.87, 2.97], [4.91, 10.45, 4.42], [5.99, 1.71, 3.09], [6.54, 3.76, 1.88], [0.96, 6.85, 2.28], [4.69, 8.75, 8.21], [2.63, 7.59, 8.27], [6.71, 3.11, 9.92], [0.71, 2.33, 8.7], [6.48, 5.41, 8.65], [10.09, 0.01, 2.11], [3.68, 0.26, 9.79], [5.18, 6.29, 1.5], [9.2, 3.68, 5.79], [7.63, 10.01, 2.59], [5.62, 8.53, 2.86], [2.18, 5.95, 6.5], [8.18, 1.49, 6.21], [6.27, 6.01, 3.67], [9.5, 5.81, 1.92], [4.49, 3.92, 8.98], [4.69, 2.32, 0.83], [6.5, 7.96, 9.85], [0.66, 8.53, 9.22], [3.17, 8.01, 2.29], [9.85, 0.19, 7.92], [2.6, 2.43, 10.03], [2.57, 7.09, 4.52], [0.79, 0.38, 10.13], [2.78, 1.06, 5.52], [9.25, 1.9, 9.97], [8.46, 4.56, 3.67], [2.4, 0.6, 1.44], [7.61, 8.17, 4.28], [9.94, 6.97, 0.01], [6.0, 0.05, 9.75], [7.36, 1.31, 0.97], [7.46, 7.57, 1.59], [0.78, 8.74, 3.98], [9.19, 8.14, 5.98], [7.5, 5.63, 0.14], [2.43, 6.84, 0.27], [0.38, 1.7, 6.06], [10.48, 6.46, 7.64], [4.43, 5.28, 5.04]], "Hf": [[2.13, 3.7, 4.84], [0.81, 4.52, 0.31], [7.51, 6.02, 6.07], [5.0, 0.56, 7.04], [8.79, 9.55, 10.33], [7.42, 9.34, 7.44], [10.44, 6.12, 4.75], [2.01, 10.46, 7.84], [8.67, 1.96, 3.49], [8.92, 4.41, 8.67], [6.2, 3.33, 7.14]]}}, "density": {"method": "The volume that VASP's r²SCAN gave after the learned potential's quench.", "known_error": "Against 31 measured amorphous metals it was 3% high on average, and its root-mean-square error in a change was 9%.", "g_per_cm3": 8.76}}